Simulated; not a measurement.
{"step": "CFCOH* → CFCO* + H*", "face": "Cu(111)", "about": "Part of a network of reactions for the thermal atomic layer deposition of Cu on itself. The slab was cut from the crystal at rev-vdW-DF2's lattice (a = 3.608 Å), and is 6.2 Å thick, with its lowest 50% of atoms held. In rev-vdW-DF2's tests of this slab with Cl, CO and an adatom, a finer k-mesh than the energies' moved an energy of adsorption by up to 0.02 eV (1.4%), a wider cell (where the site was the same) by 0.03 eV (2.2%), and more held layers by 0.04 eV (3.0%), where the percentages are of those energies' mean size.", "method": "Plane-wave PAW DFT in our DFT code. rev-vdW-DF2 made the structures and vibrations, from starts that learned potentials proposed, and r²SCAN+rVV10, optB88-vdW and RPBE are single points on those structures. optB88-vdW is close kin to rev-vdW-DF2, so their agreement shows little, and RPBE has no dispersion, so it binds large fragments too weakly. A star marks what is adsorbed. Each fragment is alone in its cell on a clean face, where a film that grows is crowded and rough. Energies are electronic, with no zero-point energy unless they say so. The slab is Cu64, with its lowest 32 atoms held, in a cell of 0.90 nm² by 22.5 Å, with a dipole correction. Its k-mesh is 2×2 shifted for structures and 4×4 shifted for energies, which are extrapolated from a Gaussian smearing of 0.2 eV. Each energy had a search for lower electronic states. rev-vdW-DF2's also tested for a magnet, and the other methods have spin only where it found one. Wavenumbers are with the slab held still, so by the reduced mass the stretch of a bond to one of its atoms is too low, by up to about half where that atom is much the lighter. Reactants and products are each at their lowest found, and apart, from runs that aren't among those timed here. Free molecules and solids were relaxed in rev-vdW-DF2 too, in cells and meshes of their own, and each method has one cutoff for them and the slab. Atoms count as bonded within 1.22 times the sum of their covalent radii plus 0.1 Å, and hollows of different stacking aren't told apart.", "search": "The learned potential PET-MAD began 18 scans and 40 guesses with the bonds half made, and refined the lowest, which it also tried at 24 other places. Another learned potential climbed from 32 copies of the lowest tops. DFT tried 2 of the lowest paths, and a lower one may exist. Moves between sites and conformers are taken to be faster than the step. One calculator jumped between all these structures, which is the likely cause of any warning on its trajectory's energy.", "known_errors": ["Against 15 barriers of small molecules on Ru, Rh, Ir and NiAl, derived from measurements (three are those of functionals that match molecular beams, one of them RPBE), the mean absolute error was 0.41 eV (46% of the mean size) in rev-vdW-DF2, 0.50 (55%) in r²SCAN+rVV10, 0.35 (39%) in optB88-vdW and 0.16 (18%) in RPBE. On average rev-vdW-DF2 put the 7 from the gas 0.56 eV (77%) too low, the 5 splittings on the surface 0.29 eV (31%) too low and the 3 recombinations 0.28 eV (22%) too high. In rev-vdW-DF2, 29 differences between them of over 0.2 eV (0.87 on average) were 58% off, and 86% had the right sign. So rev-vdW-DF2 missed our pass mark (0.2 eV and 25%, with differences under 50% off and 85% right in sign). RPBE met it. Trends between faces are barely tested. No measured case had a halogen, a precursor or a large ligand, or was on Mo or a silicide.", "A random 162 steps were searched again on PET-MAD alone, about three times as hard and from another seed. In rev-vdW-DF2 its top was over 0.1 eV lower (about 14% of a typical barrier) in 24, and that much higher in 11. Only 10 of the lower ones were converged saddles that lead to the products, and those were at most 0.5 eV lower.", "As a test of the program alone, VASP made r²SCAN+rVV10 single points on the same structures for 1099 steps of smaller fragments without spin. Its barriers differed from our DFT code's by a mean 0.004 eV (0.6% of their mean size), and by at most 0.03."], "outcome": "The top is a saddle that was converged on DFT's forces, with a negative curvature along its mode. DFT relaxations from its two sides gave the structures before and after it. Those could stop at 0.05 eV/Å, so either may be a shelf and no true minimum.", "top_above_the_reactants_eV": {"rev-vdW-DF2": 1.43, "r²SCAN+rVV10": 1.52, "optB88-vdW": 1.47, "RPBE": 1.49, "range": "0.09 eV, 6% of their mean size (0.09 eV without RPBE)"}, "top_above_the_free_molecule_eV": {"rev-vdW-DF2": -1.25, "r²SCAN+rVV10": -1.68, "optB88-vdW": -1.16, "RPBE": -0.35, "range": "1.33 eV, 120% of their mean size (0.52 eV without RPBE)", "signs": "agree"}, "reaction_energy_eV": {"rev-vdW-DF2": 0.42, "r²SCAN+rVV10": 0.35, "optB88-vdW": 0.43, "RPBE": 0.42, "range": "0.08 eV, 20% of their mean size (0.08 eV without RPBE)", "signs": "agree"}, "rates": {"about": "By transition-state theory, at kT/h over the highest in free energy of the top and the two sides, with no tunnelling, diffusion or count of equivalent paths. Where two fragments meet, a constant is per site, and is to be multiplied by both coverages. The adsorbate's atoms vibrate harmonically on a rigid slab, with imaginary modes and those under 50 cm⁻¹ raised to that, which understates the entropy of what is loosely bound.", "°C": [200, 300, 400], "forward": {"rev-vdW-DF2_zero_point_change_to_the_top_eV": -0.23, "rev-vdW-DF2_prefactor_over_the_top_at_300_°C_per_s": "1.3e+13", "log10_rate_constant_per_s": {"rev-vdW-DF2": [0.3, 2.6, 4.2], "r²SCAN+rVV10": [-0.8, 1.7, 3.5], "optB88-vdW": [-0.2, 2.2, 3.9], "RPBE": [-0.4, 2.1, 3.8], "range": [1.1, 0.9, 0.7], "range_without_RPBE": [1.1, 0.9, 0.7]}}, "backward": {"rev-vdW-DF2_zero_point_change_to_the_top_eV": -0.06, "rev-vdW-DF2_prefactor_over_the_top_at_300_°C_per_s": "4.5e+12", "log10_rate_constant_per_s": {"rev-vdW-DF2": [2.5, 4.3, 5.6], "r²SCAN+rVV10": [0.8, 2.9, 4.4], "optB88-vdW": [2.2, 4.0, 5.4], "RPBE": [1.9, 3.8, 5.2], "range": [1.7, 1.4, 1.2], "range_without_RPBE": [1.7, 1.4, 1.2]}}, "from_the_gas": {"about": "Of an ideal gas that is trapped at every collision, and then either leaves or takes this step, on 15 sites a nm².", "collisions_per_site_and_s_at_10_Pa": [10000.0, 9500.0, 8700.0], "log10_chance_per_collision": {"rev-vdW-DF2": [0.0, 0.0, 0.0], "r²SCAN+rVV10": [0.0, 0.0, 0.0], "optB88-vdW": [0.0, 0.0, 0.0], "RPBE": [-0.1, -0.5, -1.0], "range": [0.1, 0.5, 1.0], "range_without_RPBE": [0.0, 0.0, 0.0]}}}, "in_rev-vdW-DF2": {"apart": {"CFCOH*": "C to 3 Cu (×2)", "H*": "H to 3 Cu", "CFCO*": "C to 3 Cu (×2)"}, "along_the_path": {"before": {"eV_against_the_top_on_the_structures_mesh": -1.36, "parting_O1–H2_Å": 0.97, "bonded": "C to 3 Cu (×2)"}, "top": {"eV_against_the_top_on_the_structures_mesh": 0.0, "parting_O1–H2_Å": 1.45, "bonded": "C to 3 Cu (×2)"}, "after": {"eV_against_the_top_on_the_structures_mesh": -1.03, "parting_O1–H2_Å": 4.24, "bonded": "H to 3 Cu; C to 1 Cu; C to 2 Cu"}}, "at_the_top": {"bonds_to_the_slab_Å": {"C3–Cu(s)": [2.01, 2.1, 2.33], "C4–Cu(s)": [2.06, 2.09, 2.25]}, "own_bonds_Å": {"O1–C3": 1.29, "C3–C4": 1.4, "C4–F5": 1.37}, "bader_charge_e": -0.84, "bader_charges_e": {"O1": -0.97, "H2": 0.1, "C3": 0.41, "C4": 0.23, "F5": -0.61}, "work_function_eV": {"clean": 5.02, "with_it": 5.56}, "d_band_centre_of_the_bonded_atoms_when_clean_eV": -2.44, "largest_move_of_a_slab_atom_Å": 0.19, "wavenumbers_cm-1": "1484i 68 92 129 185 275 298 339 443 494 709 902 1036 1049 1437", "structure_Å": "O1 0.00 0.00 2.27; H2 -0.62 -0.94 1.35; C3 0.67 0.76 1.46; C4 1.63 1.77 1.56; F5 2.10 2.13 2.79; Cu(s) 1.89 0.21 -0.04; Cu(s) 0.45 2.64 0.12; Cu(s) -0.74 0.36 -0.04; Cu(s) 2.98 2.50 0.14"}}, "notes": ["No barrier was sought between the gas and its adsorbed state."], "run_times": ["a search for a fragment's poses with the learned potential PET-MAD (69 atoms): 350 s on 16 vCPUs (AMD EPYC).", "a search for a step's saddles with the learned potential PET-MAD (69 atoms): 847 s on 16 vCPUs (AMD EPYC).", "rev-vdW-DF2 search for a saddle and its ends in our DFT code, with the learned potential PET-MAD choosing the steps (69 atoms): 1,257 s on 16 vCPUs (Intel Xeon).", "rev-vdW-DF2 relaxation of a slab in our DFT code (64 atoms): 33 s on 16 vCPUs (AMD EPYC).", "rev-vdW-DF2 single point on a slab in our DFT code, with a search for lower electronic states, 3 runs (64 to 69 atoms): 61 to 339 s each on 16 vCPUs (AMD EPYC, Intel Xeon).", "r²SCAN+rVV10 single point on a slab in our DFT code, with a search for lower electronic states, 2 runs (64 to 69 atoms): 156 to 332 s each on 16 vCPUs (AMD EPYC, Intel Xeon).", "optB88-vdW single point on a slab in our DFT code, with a search for lower electronic states, 2 runs (64 to 69 atoms): 51 to 72 s each on 16 vCPUs (AMD EPYC).", "RPBE single point on a slab in our DFT code, with a search for lower electronic states, 2 runs (64 to 69 atoms): 42 to 47 s each on 16 vCPUs (AMD EPYC).", "searches for saddles and their ends with a learned potential, and not DFT (69 atoms): 7 s on one shared H100.", "rev-vdW-DF2 force constants of an adsorbate by finite differences in our DFT code (69 atoms): 1,382 s on 16 vCPUs (Intel Xeon)."]}